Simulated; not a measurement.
{"formula": "Cs2Hg3Ge2S8", "space_group": "P-1", "property": "band gap", "method": {"name": "HSE06, without phonons or spin–orbit coupling, but for the values that name the coupling", "program": "dft", "known_error": "In our tests on 150 semiconductors to which it gave 1 to 4 eV, HSE06 missed the measured gap by 0.3 eV on average, and was up to about 1 eV too narrow in ionic ones."}, "notes": ["The change that spin–orbit coupling makes to the gap is from HSE06 made self-consistent with it."], "structure": {"cell": {"a": 6.601, "b": 7.812, "c": 9.03, "alpha": 107.9, "beta": 91.8, "gamma": 108.33}, "sites": [["Cs", "2i", 0.3938, 0.5414, 0.7546], ["Hg", "1a", 0, 0, 0], ["Hg", "2i", 0.1929, 0.9265, 0.6171], ["Ge", "2i", 0.2335, 0.8355, 0.2357], ["S", "2i", -0.0007, 0.7037, 0.0122], ["S", "2i", 0.1663, 0.647, 0.3815], ["S", "2i", 0.2159, 0.1187, 0.3722], ["S", "2i", 0.4487, 0.1372, 0.8488]], "relaxed_in": "r²SCAN+rVV10", "starting_structure": "a calculated one from the Materials Cloud three-dimensional crystals database, as copied in the data set Massive Atomic Diversity"}, "values": {"band_gap_eV": 2.98, "gap_type": "direct", "valence_top_at": "Γ", "conduction_bottom_at": "Γ", "least_direct_gap_eV": 2.98, "band_gap_with_spin_orbit_eV": 2.98, "least_direct_gap_with_spin_orbit_eV": 2.98}, "ground_state": {"method": "r²SCAN+rVV10", "program": "dft", "energy_above_hull_meV_per_atom": 0, "band_gap_eV": 2.28, "band_gap_with_spin_orbit_eV": 2.28, "magnetic_order": "none"}, "run_times": {"this_property": ["HSE06 single point with band energies (15 atoms, 24 k-points, bands at 6 k-points): 37 s on 16 vCPUs (AMD EPYC).", "HSE06 single point (15 atoms, 12 k-points): 12 s on 16 vCPUs (AMD EPYC).", "HSE06+SOC single point (15 atoms, 12 k-points): 76 s on 16 vCPUs (AMD EPYC).", "Together these used 33 vCPU-minutes."]}}